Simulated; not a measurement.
{"formula": "Li5Tl2", "space_group": "R-3m", "property": "phonon-limited electrical resistivity", "method": {"name": "Harmonic phonons and their coupling to the electrons by linear response in r²SCAN, without spin–orbit coupling, and then the Boltzmann equation, whose result our own script scales to the converged plasma energy", "program": "dft", "known_error": "In our tests it gave 0.35 to 1.6 times the measured resistivities of 37 compounds, and typically 0.85 times."}, "notes": ["The mesh of phonons stands for a supercell 13 Å wide. The electrons' smearing of 0.4 eV, with which the phonons were calculated, can hide a weak charge-density wave. For the sums over the Fermi surface, the phonons and their coupling were interpolated onto a much denser mesh.", "The resistivity that is given without an axis is the inverse of the conductivity's mean over directions, the mean free path is a mean too, and the plasma energy a root mean square.", "The wire is a square one along the best of three directions at right angles, whose walls scatter every electron diffusely. Wires in other directions may differ: in our two tests on cubic metals, they gave up to 7% more in NiAl, and about twice as much in ReO₃.", "Spin–orbit coupling is left out, which may matter with Tl.", "In our tests on 20 superconductors, λ in r²SCAN was typically 1.5 times the value inferred from experiment."], "caution": "Some of these results are doubtful; see the notes after them.", "values": {"resistivity_300K_microohm_cm": 20, "resistivity_by_axis_300K_microohm_cm": {"a": 19, "c": 21}, "resistivity_rise_300K_percent_per_K": 0.36, "resistivity_77K_microohm_cm": 3.6, "resistivity_of_8nm_wire_along_best_of_three_axes_300K_microohm_cm": 33, "current_weighted_mean_free_path_300K_nm": 7.0, "drude_lifetime_300K_fs": 7.4, "electronic_thermal_conductivity_by_wiedemann_franz_300K_W_per_m_K": 37, "plasma_energy_eV": 5.8, "plasma_energy_by_axis_eV": {"a": 5.9, "c": 5.6}, "root_mean_square_fermi_speed_1e6_m_per_s": 0.85, "states_of_both_spins_at_fermi_level_per_eV_per_atom": 0.33, "electron_phonon_coupling_lambda": 0.59, "transport_electron_phonon_coupling": 0.59, "phonon_energy_below_which_half_of_the_transport_coupling_lies_meV": 6.0, "phonon_energy_below_which_half_of_the_resistivity_at_77K_lies_meV": 5.4}, "structure": {"cell": {"a": 4.698, "c": 20.353}, "sites": [["Li", "3a", 0, 0, 0], ["Li", "6c", 0, 0, 0.146], ["Li", "6c", 0, 0, 0.2875], ["Tl", "6c", 0, 0, 0.4258]], "relaxed_in": "r²SCAN", "starting_structure": "a measured one from the Crystallography Open Database"}, "ground_state": {"method": "r²SCAN", "program": "dft", "energy_above_hull_meV_per_atom": 0, "magnetic_order": "none"}, "notes_on_the_results": {"notes": ["In μΩ cm, the resistivity is 1207 times the transport coupling, λ_tr, over the square of the plasma energy in eV, times 0.95 for how fully 300 K excites the phonons, and times 0.98 for the rest: the current favours the states that scatter least, and the bands change within kT of the Fermi level. The rise with temperature and the value at 77 K are by Ziman's formula, which at 77 K lay 10 to 80% above the full Boltzmann equation in our tests.", "The mean free path isn't scaled to the converged plasma energy, and its convergence with the mesh for the Fermi surface wasn't checked. With an eighth of the points on the mesh for the Fermi surface, the resistivity comes out within 1%, and the wire's differs by under 1%. The full mesh's density of states is within 3% of the converged one. The phonons' own mesh wasn't refined. At q = (0, 0, 1.5) and q = (0.5, 0, 0.5) in the reciprocal axes of the cell that is given, where a distortion would double the primitive cell, the phonons are merely interpolated, so an instability there could be missed."]}, "run_times": {"this_property": ["r²SCAN single point, 2 runs (7 atoms): 7 s (108 k-points) and 15 s (864 k-points) on 4 vCPUs (Intel Xeon).", "r²SCAN relaxation (7 atoms, 320 k-points, 4 steps): 15 s on 4 vCPUs (Intel Xeon).", "r²SCAN DFPT electron–phonon coupling with its ground state, Boltzmann resistivity and Eliashberg equations (7 atoms, 432 k-points, 16-point q-mesh, 8,192-point fine k- and q-mesh): 5.4 min on 60 vCPUs (Intel Xeon).", "Together these used 5.4 vCPU-hours."]}}